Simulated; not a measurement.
{"subject": "anatase TiO₂ with Sb on 1.56% of the Ti sites (4.6×10²⁰ cm⁻³)", "series": ["Dopants on 1.56% of the Ti sites of anatase TiO₂ (4.6×10²⁰ cm⁻³)", "Sb on Ti in anatase TiO₂"], "host": {"name": "anatase TiO₂", "space_group": "I4_1/amd", "conventional_vectors_ang": {"a": [3.778, 0.0, 0.0], "b": [0.0, 3.778, 0.0], "c": [0.0, 0.0, 9.58]}, "about": "Its lattice was relaxed beforehand in our DFT code, with r²SCAN.", "conduction_edge_at": "Γ", "valence_edge_at": "0.86 of the way from Γ to X"}, "cell": {"about": "One neutral dopant in a periodic cell with the undoped lattice, so the dopants form an ordered array, all of them substitutional, with no pairs, clusters or compensating defects. It doesn't show whether so much can be dissolved, or how much of it would be active in a real sample. In particular, one neutral dopant can't form a negative DX centre by taking another's electron.", "formula": "Ti63O128Sb", "nearest_dopants_apart_ang": 14.3, "vectors_ang": [[-7.555, -7.555, 9.58], [-7.555, 7.555, -9.58], [7.555, -7.555, -9.58]]}, "structure": {"method": "r²SCAN in VASP 6.6.1 (our patched build), on a k-mesh of 3×3×3, through Γ, with our own optimiser. PBEsol first relaxed 6 starts with no symmetry in a cell of 96 atoms: the dopant on its site, with its neighbours moved out or in, with a bond broken in either of two ways, and shaken. r²SCAN then relaxed the lowest few there, each with the symmetry that it nearly had, and the best once more with no symmetry and a bond stretched. The lowest, and up to three others that might be lower at this concentration, were then relaxed in this cell. A form with less symmetry is taken only if it's lower by about 0.03 eV. In r²SCAN, a dopant whose valence differs from the replaced atom's began with a moment, and unless one is given lost it, or was lower without it. A hybrid's own relaxation, which wasn't run, might trap a carrier that this leaves free.", "site": "Ti site, beside 6 O", "point_group": "-42m", "keeps_the_site's_symmetry": true, "dopant's_move_ang": 0.0, "bonds_ang": ["O 1.958", "O 1.958", "O 1.958", "O 1.958", "O 1.980", "O 1.980"], "the_replaced_atom's_bonds_ang": ["O 1.932", "O 1.932", "O 1.932", "O 1.932", "O 1.988", "O 1.988"], "atoms_near_the_dopant_ang": ["Sb 0.000 0.000 0.000", "O 0.000 -1.913 -0.415", "O 1.913 0.000 0.415", "O -1.913 0.000 0.415", "O 0.000 1.913 -0.415", "O 0.000 0.000 -1.980", "O 0.000 0.000 1.980", "Ti -1.947 0.000 2.462", "Ti 0.000 -1.947 -2.462", "Ti 1.947 0.000 2.462", "Ti 0.000 1.947 -2.462", "Ti 0.000 -3.813 0.027", "Ti -3.813 0.000 -0.027", "Ti 0.000 3.813 0.027", "Ti 3.813 0.000 -0.027", "O 1.894 -1.891 2.816", "O -1.894 1.891 2.816", "O -1.892 -1.894 -2.816", "O -1.894 -1.891 2.816", "O 1.891 1.894 -2.816", "O 1.894 1.892 2.816", "O 1.891 -1.894 -2.816", "O -1.891 1.894 -2.816"]}, "lattice_strain": {"method": "r²SCAN in VASP 6.6.1 (our patched build): the doped cell's stress, less the undoped cell's and corrected for the plane waves' cutoff and the forces left on its atoms, over the host's stiffness. This is the strain that would free the cell, to first order, averaged over the dopant's orientations. It includes the free carriers' own effect. The bands below are at the undoped lattice, and the gap's further change is the undoped host's under this strain, in r²SCAN.", "known_error": "Against measured lattices, for 17 dopants in Si, Ge, diamond, GaAs, GaSb and two oxides, the median error in the strain over the dopants' density was 0.25 Å³, or 9%, with every sign right, which passed our check. In those oxides, Nb's in SrTiO₃ was 1% too large, and Sn's in In₂O₃ 37% too small. It has no layered host.", "mean_linear_strain_percent": 0.081, "by_axis_percent": {"across c": 0.136, "along c": -0.03}, "linear_strain_over_the_dopants'_density_ang3": 1.76, "gap's_further_change_eV": -0.01}, "bands": {"method": "Each method is a self-consistent run in VASP 6.6.1 (our patched build) on the structure above, with a Gaussian smearing of 0.08 eV and no spin–orbit coupling. Our own script unfolds its orbitals by projecting them on the host's Bloch states. A doped cell's band edge is where most of the weight of the host's edge state has gone, so the dopant's own states may lie in the gap beyond it. Where the dopant splits degenerate states, an edge or valley is the mean of those that fold onto one k-point of the cell. Changes are from the same cell with no dopant, and an edge's own shift is against the mean potential at the cores of the host's atoms beyond the dopant's neighbours. A share on an atom is that of the weight within all the atoms' spheres. Carriers count as free where over half of their orbital (or 35%, if that gives a whole number of them) lies on the host's few states nearest the edge, or nearly all on its nearest dozen, and the edge itself holds some. Two filled orbitals that share one such state evenly count as one. The plane waves reach 430 eV, with the PAW files O_GW, Sb_GW and Ti_sv. The undoped host's Fermi surface for that many carriers comes from fine k-meshes of its primitive cell, in the same method, at 0 K, and gives the rigid bands' values. The unfolded band's shift and slope at 2 pairs of k-points then give the values with the dopant, and those with the same carriers in a uniform background in its place. Those points lie away from the array's Bragg planes, on HSE06's surface for the nearest of 0.5, 1, 2 or 3 carriers in the cell. An ordered array also slows an orbital just by mixing in the host's states that it folds nearby, as a random alloy wouldn't. So the slope is divided by that which the same mixture of up to 14 of the nearest would have in the rigid bands. The Fermi level and the edges keep the array's repulsion between those states, except among nearly level ones, whose mean is taken. The optical mass is ne²/ε₀ωp², with ωp unscreened, so a measured plasma edge lies lower by about √ε∞. It has no enhancement by phonons. None of these functionals has the carriers' dynamical screening, which narrows a real doped crystal's gap, and only the hybrid has part of their exchange. The array folds host states near the conduction edge onto each other, and the dopant's self-consistent potential mixes them. The scattering potential is the root-mean-square matrix element between those that first become nearly level, about 0.12 eV from the edge and 0.66 Å⁻¹ apart, times the cell's volume. Where a second band is nearly level at the same wavevector, the mean includes the element with it too, which may be zero by symmetry. In the Born approximation the rate of scattering between them goes as its square. It isn't a mobility, and says nothing of scattering between other states. It's left out where the dopant mixes them strongly with further levels.", "known_error": "The masses missed our check against measured plasma energies: for 10 pairs of host and dopant, HSE06's median error was 32%, and the meta-GGAs' 19 to 34%. In HSE06, Mo in In₂O₃ got no mass, and counts as a miss. P in Ge was within 1%, Sn in In₂O₃ about 10% too light, C in GaAs 45% too heavy, and Nb in SrTiO₃ 65% too light. Two labs' masses for Al in ZnO themselves differ by a factor of 1.8. The rise of the absorption edge, or of the Fermi level over the valence edge, missed our check: for 10 donors in oxides and GaN, HSE06's was always above the measured one, by a median of 0.24 eV, or 82%, and the meta-GGAs' by 0.23 to 0.29 eV. It had the right order in 39 of the 41 pairs of one lab's samples that differ by over 0.05 eV. The gap's narrowing by carriers missed our check: for Si in β-Ga₂O₃ and Zn in GaAs, HSE06 gave only about 12% of that inferred from measurements, and the meta-GGAs about 5%. In our tests on F in ZnO and Al in Si, a cutoff of 620 eV with finer grids moved the meta-GGAs' change of gap, Fermi level and mass by at most 1%. For Al in 54 atoms of Si, a finer k-mesh moved HSE06's by 3%, 1% and under 1%. The array's shape matters. For 147 dopants in two shapes of cell, scaled to one concentration, r²SCAN's change of gap differed by a median of 0.012 eV (28% of it), and for one in ten by over 0.04 eV, or more than its own size. Between two shapes of cell, for 120 donors and acceptors in r²SCAN, the dopant's effect on the Fermi level differed by a median of 0.006 eV (2% of its depth), and for one in ten by over 0.04 eV (9%). Its effect on the mass differed by under 4% of the mass for nine in ten.", "r²SCAN, a meta-GGA": {"k_mesh": "3×3×3, through Γ", "spin": "It was run without spin.", "outcome": "Each dopant gives 1 free electron to the host's conduction band, or 4.6×10²⁰ cm⁻³.", "undoped_gap_eV": 2.548, "gap_change_eV": 0.055, "conduction_edge": {"shift_eV": 0.028, "weight_kept_percent": 98, "on_the_dopant_percent": 0.0}, "valence_edge": {"shift_eV": -0.028, "weight_kept_percent": 99, "on_the_dopant_percent": 0.1}, "free_electrons": {"with_the_dopant": {"fermi_level_above_the_conduction_edge_eV": 0.207, "fermi_level_above_the_valence_edge_eV": 2.81, "optical_mass_in_electron_masses": 0.787, "unscreened_plasma_energy_eV": 0.895}, "undoped_in_a_uniform_background": {"gap_change_eV": 0.021, "fermi_level_above_the_conduction_edge_eV": 0.212, "optical_mass_in_electron_masses": 0.771, "unscreened_plasma_energy_eV": 0.904}, "undoped_with_rigid_bands": {"fermi_level_above_the_conduction_edge_eV": 0.213, "optical_mass_in_electron_masses": 0.77, "optical_mass_by_axis": {"across c": 0.541, "along c": 5.09}, "unscreened_plasma_energy_eV": 0.905, "states_at_the_fermi_level_per_eV_cm3": 3.6e+21}, "rigid_bands'_change_with_spin_orbit_coupling": {"fermi_level's_depth_eV": 0.0, "optical_mass_percent": 0}}, "band_at_the_fermi_surface": {"slope_over_the_undoped_band's": 0.98, "at_each_pair_of_k_points": [0.98, 0.98], "with_only_the_seven_nearest_put_down_to_the_array": 0.98, "with_the_array's_own_slowing": 0.97, "weight_kept_percent": 97, "on_the_dopant_percent": 0.0, "on_the_replaced_atom_when_undoped_percent": 1.5}, "scattering_potential_for_electrons_eV_ang3": 38.0}, "TASK, a meta-GGA made for band gaps": {"k_mesh": "3×3×3, through Γ", "spin": "It was run without spin.", "outcome": "Each dopant gives 1 free electron to the host's conduction band, or 4.6×10²⁰ cm⁻³.", "undoped_gap_eV": 2.993, "gap_change_eV": 0.062, "conduction_edge": {"shift_eV": 0.034, "weight_kept_percent": 98, "on_the_dopant_percent": 0.0}, "valence_edge": {"shift_eV": -0.028, "weight_kept_percent": 99, "on_the_dopant_percent": 0.1}, "free_electrons": {"with_the_dopant": {"fermi_level_above_the_conduction_edge_eV": 0.196, "fermi_level_above_the_valence_edge_eV": 3.251, "optical_mass_in_electron_masses": 0.827, "unscreened_plasma_energy_eV": 0.873}, "undoped_in_a_uniform_background": {"gap_change_eV": 0.027, "fermi_level_above_the_conduction_edge_eV": 0.201, "optical_mass_in_electron_masses": 0.811, "unscreened_plasma_energy_eV": 0.882}, "undoped_with_rigid_bands": {"fermi_level_above_the_conduction_edge_eV": 0.202, "optical_mass_in_electron_masses": 0.81, "optical_mass_by_axis": {"across c": 0.569, "along c": 5.26}, "unscreened_plasma_energy_eV": 0.882, "states_at_the_fermi_level_per_eV_cm3": 3.8e+21}}, "band_at_the_fermi_surface": {"slope_over_the_undoped_band's": 0.98, "at_each_pair_of_k_points": [0.98, 0.98], "with_only_the_seven_nearest_put_down_to_the_array": 0.98, "with_the_array's_own_slowing": 0.97, "weight_kept_percent": 97, "on_the_dopant_percent": 0.0, "on_the_replaced_atom_when_undoped_percent": 1.5}, "scattering_potential_for_electrons_eV_ang3": 35.0}, "LAK, a meta-GGA made for gaps and bonding": {"k_mesh": "3×3×3, through Γ", "spin": "It was run without spin.", "outcome": "Each dopant gives 1 free electron to the host's conduction band, or 4.6×10²⁰ cm⁻³.", "undoped_gap_eV": 2.74, "gap_change_eV": 0.055, "conduction_edge": {"shift_eV": 0.027, "weight_kept_percent": 98, "on_the_dopant_percent": 0.0}, "valence_edge": {"shift_eV": -0.029, "weight_kept_percent": 99, "on_the_dopant_percent": 0.1}, "free_electrons": {"with_the_dopant": {"fermi_level_above_the_conduction_edge_eV": 0.2, "fermi_level_above_the_valence_edge_eV": 2.995, "optical_mass_in_electron_masses": 0.817, "unscreened_plasma_energy_eV": 0.878}, "undoped_in_a_uniform_background": {"gap_change_eV": 0.021, "fermi_level_above_the_conduction_edge_eV": 0.206, "optical_mass_in_electron_masses": 0.801, "unscreened_plasma_energy_eV": 0.887}, "undoped_with_rigid_bands": {"fermi_level_above_the_conduction_edge_eV": 0.206, "optical_mass_in_electron_masses": 0.8, "optical_mass_by_axis": {"across c": 0.562, "along c": 5.13}, "unscreened_plasma_energy_eV": 0.888, "states_at_the_fermi_level_per_eV_cm3": 3.7e+21}}, "band_at_the_fermi_surface": {"slope_over_the_undoped_band's": 0.98, "at_each_pair_of_k_points": [0.98, 0.98], "with_only_the_seven_nearest_put_down_to_the_array": 0.98, "with_the_array's_own_slowing": 0.97, "weight_kept_percent": 97, "on_the_dopant_percent": 0.0, "on_the_replaced_atom_when_undoped_percent": 1.5}, "scattering_potential_for_electrons_eV_ang3": 36.0}, "no_result": {"HSE06": "It wasn't run in this cell."}, "agreement": "The methods agree on the number of free carriers. At the undoped lattice the gap widens in r²SCAN, TASK and LAK. Against the rigid bands', the optical mass changes by no more than 8% in r²SCAN, TASK and LAK."}, "run_times": ["PBEsol relaxation of a doped cell in VASP, 6 runs (96 atoms): 781 to 1,602 s each on 8 vCPUs (AMD EPYC, Intel Xeon).", "r²SCAN relaxation of a doped cell in VASP, 3 runs (96 to 192 atoms): 1,397 to 8,207 s each on 32 vCPUs (AMD EPYC).", "r²SCAN bands of the doped cell in VASP (192 atoms): 3,846 s on 32 vCPUs (AMD EPYC).", "r²SCAN bands of the undoped cell in VASP (192 atoms): 6,708 s on 32 vCPUs (AMD EPYC).", "r²SCAN bands of the undoped cell with carriers in a uniform background in VASP (192 atoms): 4,029 s on 32 vCPUs (AMD EPYC).", "TASK bands of the doped cell in VASP (192 atoms): 18,162 s on 32 vCPUs (AMD EPYC).", "TASK bands of the undoped cell in VASP (192 atoms): 9,310 s on 32 vCPUs (AMD EPYC).", "TASK bands of the undoped cell with carriers in a uniform background in VASP (192 atoms): 13,835 s on 32 vCPUs (Intel Xeon).", "LAK bands of the doped cell in VASP (192 atoms): 4,224 s on 32 vCPUs (Intel Xeon).", "LAK bands of the undoped cell in VASP (192 atoms): 3,326 s on 32 vCPUs (Intel Xeon).", "LAK bands of the undoped cell with carriers in a uniform background in VASP (192 atoms): 4,028 s on 32 vCPUs (AMD EPYC).", "r²SCAN stress of the doped cell in VASP (192 atoms): 7,821 s on 32 vCPUs (AMD EPYC).", "r²SCAN stress of the undoped cell in VASP (192 atoms): 6,892 s on 32 vCPUs (AMD EPYC)."]}